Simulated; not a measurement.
{"material": "amorphous Ca₀.₈La₀.₂O₁.₁ on Si", "family": "amorphous insulators on silicon, germanium and other cubic channels", "design": {"channel": "Si", "host": "Ca", "guest": "La", "share": 0.2, "nitrogen": 0}, "what": "one cell of amorphous Ca₀.₈La₀.₂O₁.₁", "formula": "Ca40La10O55", "method": "Quenched from the melt with the learned potential PET-MAD, which also gave the vibrations, and relaxed with its cell in r²SCAN (our DFT code). The gap with vibrations is from one snapshot, so its difference from the gap at rest is noisy. A gap is at Γ. It passes over one filled level for every 20 anions, and up to as many empty ones that are spread over fewer than ten atoms. The optical permittivity is from r²SCAN in VASP.", "check_against_measurements": {"summary": "This method failed its check, against internal photoemission from one group on 12 channels and photoemission from seven groups on silicon. Between channels, a change in the insulator's conduction edge over the channel's valence edge was 0.68 eV off (root mean square), where 0.5 was allowed and predicting no change gives 0.70. A change of insulator was 0.69 eV off for electrons, against 0.64, and 0.87 for holes, against 0.92. Without silica, both were about twice as far off as predicting no change. Against internal photoemission, the conduction edges of insulators other than silica lay 0.5 eV too low on silicon, on average, and 0.5 eV too high on germanium. Barriers for holes were 0.7 eV too high on average, and Al₂O₃'s and HfO₂'s on silicon 0.9 to 2.3 eV too high. Nine of the alloy channels weren't compared, SiGe among them. The channel's gap, which the barrier for electrons subtracts, is unchecked, as are the density, the permittivity and the bonds.", "properties": {}}, "caveats": ["By our own rule, a cell is partly crystallised if its cations' strongest Bragg peak is over half a perfect crystal's. Glassy ones have 0.15 to 0.4 of it, and some lie between.", "The hybrid's gaps of these glasses can miss those of real films by about 2 eV either way. Silica's is 9.9 eV against a measured 8.9 (Afanas'ev and Stesmans, 2000)."], "quench_ps": 13.8, "partly_crystallised": false, "density_g_cm3": 3.57, "optical_permittivity_zz": 3.393, "gap_ev": {"r2scan": 2.949, "hse06": 3.857, "dielectric_dependent_pbe0": 4.952, "dielectric_dependent_pbe0_with_vibrations": 4.644}, "cations": {"Ca": {"anions_around": 5.2, "median_bond_angstrom": 2.338}, "La": {"anions_around": 5.4, "median_bond_angstrom": 2.401}}, "largest_force_left_ev_angstrom": 0.047, "structure_from_learned_potential": {"lattice_angstrom": [[12.312, 0.0, 0.0], [0.0, 12.312, 0.0], [0.0, 0.0, 12.312]], "sites_fractional": [["O", 0.8063, 0.2686, 0.9437], ["Ca", 0.6629, 0.6468, 0.1192], ["Ca", 0.5402, 0.8208, 0.6432], ["Ca", 0.4219, 0.23, 0.2129], ["Ca", 0.4283, 0.3168, 0.7843], ["O", 0.5221, 0.7262, 0.4789], ["O", 0.9328, 0.4642, 0.9558], ["Ca", 0.3876, 0.2943, 0.5168], ["La", 0.6574, 0.8307, 0.3973], ["O", 0.4107, 0.4814, 0.9077], ["Ca", 0.6496, 0.0987, 0.6231], ["O", 0.8376, 0.5962, 0.16], ["La", 0.4916, 0.7983, 0.8904], ["Ca", 0.745, 0.9422, 0.8813], ["O", 0.6015, 0.3545, 0.8123], ["O", 0.1531, 0.905, 0.7261], ["La", 0.0202, 0.2968, 0.9262], ["O", 0.0459, 0.4921, 0.2716], ["O", 0.5009, 0.2096, 0.6313], ["Ca", 0.2598, 0.4176, 0.9907], ["O", 0.6409, 0.5282, 0.6482], ["La", 0.4792, 0.5627, 0.5555], ["Ca", 0.8265, 0.171, 0.1007], ["O", 0.409, 0.9075, 0.7423], ["O", 0.5404, 0.4031, 0.4502], ["O", 0.7787, 0.2315, 0.6257], ["O", 0.3717, 0.4121, 0.1485], ["Ca", 0.378, 0.1253, 0.9914], ["O", 0.5014, 0.8946, 0.2782], ["O", 0.073, 0.022, 0.4972], ["O", 0.8943, 0.9638, 0.76], ["Ca", 0.3784, 0.771, 0.3686], ["Ca", 0.5627, 0.5409, 0.8147], ["Ca", 0.3567, 0.6402, 0.071], ["O", 0.1908, 0.56, 0.0913], ["La", 0.1692, 0.534, 0.518], ["O", 0.6861, 0.5391, 0.9524], ["O", 0.8422, 0.4709, 0.4381], ["Ca", 0.1483, 0.77, 0.0547], ["O", 0.7375, 0.8039, 0.2304], ["Ca", 0.2921, 0.5612, 0.7888], ["Ca", 0.1574, 0.1822, 0.4388], ["O", 0.2889, 0.7573, 0.1985], ["O", 0.6579, 0.9313, 0.556], ["O", 0.163, 0.2812, 0.0603], ["O", 0.5048, 0.2378, 0.044], ["Ca", 0.801, 0.8444, 0.6463], ["Ca", 0.779, 0.4134, 0.8387], ["O", 0.2989, 0.7443, 0.9129], ["Ca", 0.0184, 0.5633, 0.7974], ["Ca", 0.793, 0.4372, 0.0824], ["Ca", 0.6966, 0.4112, 0.3368], ["O", 0.0781, 0.2297, 0.2804], ["O", 0.3147, 0.1021, 0.164], ["Ca", 0.8789, 0.7881, 0.1109], ["Ca", 0.2857, 0.7802, 0.6826], ["O", 0.6011, 0.4871, 0.2005], ["Ca", 0.0074, 0.8318, 0.8119], ["O", 0.3186, 0.5756, 0.3957], ["O", 0.1632, 0.632, 0.6765], ["Ca", 0.6369, 0.3445, 0.6235], ["Ca", 0.4412, 0.4705, 0.3037], ["O", 0.8105, 0.7388, 0.4824], ["O", 0.3414, 0.4292, 0.6451], ["O", 0.8092, 0.3164, 0.221], ["Ca", 0.5252, 0.4161, 0.0415], ["Ca", 0.9285, 0.3323, 0.6023], ["O", 0.4404, 0.6633, 0.7181], ["O", 0.9839, 0.1351, 0.0232], ["Ca", 0.3515, 0.9205, 0.1508], ["O", 0.6642, 0.7934, 0.7768], ["La", 0.0923, 0.8441, 0.5134], ["Ca", 0.8117, 0.5855, 0.5983], ["Ca", 0.9486, 0.3525, 0.3339], ["Ca", 0.2686, 0.9309, 0.8769], ["Ca", 0.0073, 0.5715, 0.0848], ["Ca", 0.1827, 0.3112, 0.6925], ["Ca", 0.6372, 0.1894, 0.9248], ["O", 0.2502, 0.1727, 0.5934], ["O", 0.0266, 0.7344, 0.2008], ["O", 0.731, 0.8023, 0.0015], ["La", 0.1906, 0.3758, 0.2285], ["Ca", 0.7921, 0.6838, 0.8798], ["O", 0.3182, 0.2973, 0.3501], ["O", 0.0187, 0.2243, 0.741], ["Ca", 0.1682, 0.6454, 0.2728], ["O", 0.7107, 0.0467, 0.0409], ["O", 0.9849, 0.7238, 0.9603], ["O", 0.0935, 0.356, 0.5199], ["O", 0.5118, 0.7321, 0.0625], ["Ca", 0.093, 0.0686, 0.6703], ["La", 0.905, 0.6379, 0.3378], ["O", 0.3225, 0.1716, 0.828], ["O", 0.899, 0.7088, 0.7285], ["O", 0.2644, 0.8182, 0.5037], ["Ca", 0.3775, 0.0812, 0.6819], ["O", 0.1884, 0.9459, 0.0363], ["O", 0.1576, 0.4286, 0.8372], ["Ca", 0.8496, 0.1427, 0.7754], ["La", 0.6134, 0.9092, 0.1212], ["La", 0.1221, 0.1016, 0.1348], ["O", 0.8947, 0.4663, 0.7096], ["O", 0.6774, 0.0784, 0.7938], ["O", 0.0699, 0.6691, 0.4343], ["O", 0.4468, 0.9531, 0.9915]]}, "structure_after_r2scan": {"lattice_angstrom": [[12.32, -0.642, 0.664], [-0.642, 11.939, 0.152], [0.664, 0.152, 12.316]], "sites_fractional": [["O", 0.7563, 0.2511, 0.9566], ["Ca", 0.6834, 0.6499, 0.0824], ["Ca", 0.5746, 0.8132, 0.6334], ["Ca", 0.4301, 0.1645, 0.2369], ["Ca", 0.4158, 0.2795, 0.7493], ["O", 0.555, 0.7637, 0.445], ["O", 0.9487, 0.4324, 0.976], ["Ca", 0.39, 0.2907, 0.502], ["La", 0.7328, 0.8443, 0.3986], ["O", 0.408, 0.5148, 0.9103], ["Ca", 0.6229, 0.0874, 0.6519], ["O", 0.8428, 0.5785, 0.1806], ["La", 0.5037, 0.8782, 0.8767], ["Ca", 0.7454, 0.9139, 0.9185], ["O", 0.5692, 0.3741, 0.7724], ["O", 0.1581, 0.9034, 0.7499], ["La", 0.0235, 0.2749, 0.9374], ["O", 0.0714, 0.4692, 0.2669], ["O", 0.4919, 0.1927, 0.602], ["Ca", 0.2487, 0.4398, 0.9982], ["O", 0.6515, 0.5619, 0.6176], ["La", 0.4954, 0.5775, 0.5264], ["Ca", 0.7834, 0.1582, 0.1136], ["O", 0.4498, 0.9338, 0.7041], ["O", 0.5523, 0.419, 0.4364], ["O", 0.7576, 0.2457, 0.6666], ["O", 0.3439, 0.4674, 0.1516], ["Ca", 0.3099, 0.1695, 0.0137], ["O", 0.448, 0.9796, 0.2767], ["O", 0.0191, 0.9835, 0.5616], ["O", 0.8974, 0.9798, 0.8004], ["Ca", 0.3827, 0.7998, 0.3844], ["Ca", 0.5617, 0.5671, 0.7931], ["Ca", 0.3854, 0.6587, 0.0385], ["O", 0.2031, 0.5975, 0.0615], ["La", 0.1907, 0.525, 0.5171], ["O", 0.6839, 0.5242, 0.9352], ["O", 0.8476, 0.4549, 0.4498], ["Ca", 0.1647, 0.7657, 0.0195], ["O", 0.7364, 0.8116, 0.2135], ["Ca", 0.3038, 0.5415, 0.7683], ["Ca", 0.0995, 0.1507, 0.4764], ["O", 0.3507, 0.7672, 0.1959], ["O", 0.706, 0.9482, 0.5547], ["O", 0.1587, 0.2677, 0.0686], ["O", 0.4683, 0.2463, 0.065], ["Ca", 0.8469, 0.8969, 0.6456], ["Ca", 0.7364, 0.3811, 0.8226], ["O", 0.3249, 0.7899, 0.8991], ["Ca", 0.0306, 0.55, 0.8177], ["Ca", 0.7801, 0.421, 0.0669], ["Ca", 0.7098, 0.4485, 0.3099], ["O", 0.0442, 0.1926, 0.3123], ["O", 0.259, 0.1159, 0.196], ["Ca", 0.8995, 0.7618, 0.1164], ["Ca", 0.3028, 0.7857, 0.7081], ["O", 0.6057, 0.4879, 0.1729], ["Ca", 0.9919, 0.8317, 0.8484], ["O", 0.3476, 0.5871, 0.3989], ["O", 0.1768, 0.6294, 0.6747], ["Ca", 0.6429, 0.3625, 0.5909], ["Ca", 0.449, 0.4696, 0.2861], ["O", 0.8586, 0.7449, 0.4601], ["O", 0.3399, 0.4197, 0.6296], ["O", 0.7916, 0.3095, 0.2219], ["Ca", 0.5114, 0.4263, 0.0293], ["Ca", 0.9223, 0.3452, 0.6191], ["O", 0.4429, 0.6661, 0.689], ["O", 0.9467, 0.1177, 0.0558], ["Ca", 0.3151, 0.9421, 0.1486], ["O", 0.6705, 0.781, 0.7792], ["La", 0.0953, 0.8086, 0.5688], ["Ca", 0.831, 0.5985, 0.5877], ["Ca", 0.9317, 0.3323, 0.3259], ["Ca", 0.2696, 0.9807, 0.8715], ["Ca", 0.0206, 0.5501, 0.0917], ["Ca", 0.1782, 0.2977, 0.6935], ["Ca", 0.5811, 0.1387, 0.9683], ["O", 0.2345, 0.1585, 0.5827], ["O", 0.0535, 0.7277, 0.1936], ["O", 0.8198, 0.7693, 0.9683], ["La", 0.2054, 0.3233, 0.2444], ["Ca", 0.794, 0.6624, 0.8303], ["O", 0.3541, 0.2974, 0.3339], ["O", 0.9982, 0.2273, 0.7515], ["Ca", 0.217, 0.6243, 0.2438], ["O", 0.6626, 0.0179, 0.068], ["O", 0.0233, 0.6853, 0.948], ["O", 0.0941, 0.3438, 0.5306], ["O", 0.5556, 0.7627, 0.0263], ["Ca", 0.071, 0.0566, 0.717], ["La", 0.9561, 0.6231, 0.3396], ["O", 0.267, 0.1704, 0.8345], ["O", 0.9329, 0.7443, 0.6989], ["O", 0.2854, 0.8597, 0.5309], ["Ca", 0.3519, 0.0303, 0.5933], ["O", 0.1702, 0.9604, 0.0375], ["O", 0.1601, 0.4192, 0.8398], ["Ca", 0.8191, 0.1443, 0.8031], ["La", 0.568, 0.8793, 0.173], ["La", 0.0737, 0.0732, 0.1594], ["O", 0.8792, 0.4897, 0.7254], ["O", 0.6471, 0.0393, 0.8248], ["O", 0.1084, 0.6639, 0.4349], ["O", 0.4176, 0.0126, 0.9866]]}, "run_times": ["r²SCAN and HSE06 on the channel's crystal in our DFT code (8 atoms): 26 s on 16 vCPUs (Intel Xeon).", "melt, quench and vibrations of the glass with PET-MAD, 6 runs (105 atoms): 1,251 to 3,013 s each on 4 vCPUs (AMD EPYC, Intel Xeon).", "r²SCAN relaxation of the glass in our DFT code, 6 runs (105 atoms): 116 to 1,186 s each on 16 vCPUs (AMD EPYC, Intel Xeon).", "levels of the glass in our DFT code, once with HSE06 and twice with dielectric-dependent PBE0, 6 runs (105 atoms): 296 to 961 s each on 16 vCPUs (AMD EPYC, Intel Xeon).", "melt and quench of the insulator on the channel with PET-MAD, 10 runs (230 atoms): 523 to 1,324 s each on 16 vCPUs (AMD EPYC, Intel Xeon).", "r²SCAN relaxation of the stack in our DFT code, 10 runs (230 atoms): 202 to 426 s each on 16 vCPUs (AMD EPYC, Intel Xeon)."]}